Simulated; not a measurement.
{"formula": "Rh2AuSi", "space_group": "P4/mmm", "property": "electric field gradients and quadrupole couplings", "method": {"name": "r²SCAN", "program": "dft", "known_error": "These runs use's own PAW data, which differ from the ground state's."}, "notes": ["The gradients are for atoms at rest. Vzz is the tensor's principal value of largest size. A coupling is the size of eQVzz/h, for the isotope's tabulated quadrupole moment Q (Stone, IAEA, INDC(NDS)-0833, 2021).", "Spin–orbit coupling is left out, which can move the gradients at and beside Au. In our tests it moved some heavy elements' by next to nothing, and Bi's in Bi₂Se₃ by over half."], "caution": "Some of these results are doubtful; see the notes after them.", "structure": {"cell": {"a": 2.858, "c": 6.933}, "sites": [["Rh", "2g", 0, 0, 0.3001], ["Au", "1c", 0.5, 0.5, 0], ["Si", "1d", 0.5, 0.5, 0.5]], "relaxed_in": "r²SCAN", "starting_structure": "a calculated one from the Alexandria database"}, "values": {"sites": {"Rh": {"Vzz_1e21_V_per_m2": 0.51, "asymmetry": 0.0}, "Au": {"Vzz_1e21_V_per_m2": 9.12, "asymmetry": 0.0, "Vzz_axis": "along c", "isotope": "197Au", "quadrupole_coupling_size_MHz": 121, "highest_NQR_line_MHz": 60.3}, "Si": {"Vzz_1e21_V_per_m2": -1.6, "asymmetry": 0.0}}}, "ground_state": {"method": "r²SCAN", "program": "dft", "energy_above_hull_meV_per_atom": 54, "magnetic_order": "none"}, "notes_on_the_results": {"notes": ["By Löwdin's projections in the DFT code, Au's d orbitals hold 9.71 electrons, and dxy + dx²−y² − (dxz + dyz)/2 − dz² is +0.03, with z along the axis of Vzz. These counts move charge from anions to cations, so they compare only between sites with like neighbours, and to about 0.03 electron. A positive imbalance makes Vzz more positive, but uneven p orbitals, which aren't counted, often outweigh it.", "The gradient at Au is less sure than the known error says. Those of linear gold(I) were 11 to 38% too small, and those of square-planar gold(III) up to 1.9 mm/s off, most of all where the measured one is near zero.", "At Rh and Si, a coarser mesh of k-points may change the gradient by up to a quarter, or by 0.04 × 10²¹ V/m² where it is small."]}, "run_times": {"this_property": ["r²SCAN single point with electric field gradients (4 atoms, 17,248 k-points): 69 s on 4 vCPUs (Intel Xeon).", "r²SCAN single point with electric field gradients on a coarser k-mesh as a check (4 atoms, 7,056 k-points): 22 s on 4 vCPUs (Intel Xeon).", "r²SCAN single point (4 atoms, 3,888 k-points): 27 s on 4 vCPUs (Intel Xeon).", "Together these used 7.9 vCPU-minutes."]}}